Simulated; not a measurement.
{"formula": "Ag2ZrF6", "space_group": "P4_2/mnm", "property": "Bader charges", "method": {"name": "r²SCAN, with Bader's analysis of the density", "program": "our DFT code", "known_error": "In our tests on over 100 crystals, our DFT code's and VASP's mean charges of an element differed by 0.01 e in the median, and by about 0.3 e at most, in perchlorates, where our DFT code's match a calculation with all the electrons."}, "notes": ["A Bader charge is not an oxidation state: in a salt it's usually smaller, and in an alloy it also counts how the atoms share the space.", "Our own script averages the atoms' charges, and gives any maximum of the density on a bond between two like atoms of a non-metal or metalloid to those atoms.", "The remaining notes are on the crystal's structure and ground state.", "r²SCAN puts Cu's and Ag's filled d levels too high, so such a compound's gap is typically 1 to 2 eV too narrow, and can close."], "caution": "The crystal's structure or ground state is in some doubt; see the notes after the results.", "structure": {"cell": {"a": 5.303, "c": 10.72}, "sites": [["Ag", "4e", 0, 0, 0.337], ["Zr", "2a", 0, 0, 0], ["F", "4f", 0.2686, 0.2686, 0], ["F", "8j", 0.3159, 0.3159, 0.3622]], "relaxed_in": "r²SCAN", "starting_structure": "a calculated one from the Alexandria database"}, "values": {"mean_charges_e": {"Ag": 0.83, "Zr": 2.87, "F": -0.76}, "mean_basin_volumes_Å3": {"Ag": 21.0, "Zr": 9.9, "F": 16.2}}, "ground_state": {"method": "r²SCAN", "program": "our DFT code", "energy_above_hull_meV_per_atom": 53, "magnetic_order": "none"}, "notes_on_the_results": {"notes": ["The remaining notes are on the crystal's structure and ground state.", "The crystal lies 53 meV per atom above another structure of this formula, one built by analogy with a form of K₂ZrF₆, in space group C2/c."]}, "run_times": {"this_property": ["Our DFT code, r²SCAN single point with Bader charges (18 atoms, 128 k-points): 18 s on 4 vCPUs (AMD EPYC)."]}}